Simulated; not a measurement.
{"formula": "Na4Y3BiTe8", "space_group": "R-3m", "property": "relaxed structure and formation energy", "method": {"name": "r²SCAN+rVV10", "program": "dft"}, "notes": ["A learned potential took the relaxation's first steps, and DFT finished it. No distortion of lower symmetry was looked for, except any that an order of spins or orbitals brings, so the crystal may be unstable against one.", "The values with spin–orbit coupling rest on a further run, with no atom moved. All the others leave it out. In our tests on four compounds of Pb, formation energies lay 0.12 eV per atom below measured enthalpies on average without the coupling, and 0.03 below with it.", "The hull is built from a list of measured and predicted phases of these elements, in the same method. Most of those were relaxed by a learned potential and then loosely by DFT, which in a few left the potential's cell as it was.", "In our tests the cohesive energies of 22 transition metals missed by 0.4 eV per atom on average, and a compound carries its elements' errors in proportion.", "Without spin–orbit coupling, which lowers free atoms of Tl, Pb, Bi and Po, the cohesive energy is too high.", "A label such as Na1 counts that element's sites, in the structure's order.", "The formation energy is relative to bcc Na, hcp Y (ferromagnetic in r²SCAN+rVV10, unlike the real metal; the moments lower that metal by about 40 meV per Y atom), rhombohedral Bi and trigonal Te.", "Our list of phases has no other structure of this formula, so none was compared.", "Without spin–orbit coupling, the gap in r²SCAN+rVV10 of a compound of Pb, Bi or Po can be far wider than the real one, as it is in PbTe and Bi₂Te₃.", "With spin–orbit coupling a gap in r²SCAN+rVV10 is usually too narrow, so it needn't be nearer the real one than the gap without."], "caution": "Some of these results are doubtful; see the notes after them.", "structure": {"cell": {"a": 8.84, "c": 22.301}, "sites": [["Na", "3a", 0, 0, 0], ["Na", "9e", 0.5, 0, 0], ["Y", "9d", 0.5, 0, 0.5], ["Bi", "3b", 0, 0, 0.5], ["Te", "6c", 0, 0, 0.2449], ["Te", "18h", 0.165, 0.835, 0.0876]], "relaxed_in": "r²SCAN+rVV10", "before_relaxation": {"source": "a calculated one from the Alexandria database", "space_group": "R-3m", "cell": {"a": 8.912, "c": 22.737}, "sites": [["Na", "3a", 0, 0, 0], ["Na", "9e", 0.5, 0, 0], ["Y", "9d", 0.5, 0, 0.5], ["Bi", "3b", 0, 0, 0.5], ["Te", "6c", 0, 0, 0.2437], ["Te", "18h", 0.1647, 0.8353, 0.0888]]}}, "values": {"formation_energy_eV_per_atom": -1.339, "energy_above_hull_meV_per_atom": 4, "cohesive_energy_eV_per_atom": 3.85, "band_gap_eV": 1.85, "density_g_per_cm3": 5.24, "volume_Å3_per_atom": 31.45, "magnetic_order": "none", "formation_energy_with_spin_orbit_eV_per_atom": -1.316, "band_gap_with_spin_orbit_eV": 1.26, "dimensions_of_bonding": 3, "is_polar": false, "nearest_neighbours_Å": {"Y–Te": 3.09, "Bi–Te": 3.12, "Na–Te": 3.19}, "neighbours": {"Na1": "6 Te at 3.19 Å [NaTe₆ octahedron, angles 86 to 94°]", "Na2": "6 Te (4 at 3.22 and 2 at 3.23 Å) [NaTe₆ octahedron, angles 87 to 93°]", "Y": "6 Te at 3.09 Å [YTe₆ octahedron]", "Bi": "6 Te at 3.12 Å [BiTe₆ octahedron]", "Te1": "3 Y at 3.09 Å and 3 Na at 3.23 Å", "Te2": "2 Y at 3.09 Å, 1 Bi at 3.12 Å and 3 Na (1 at 3.19 and 2 at 3.22 Å)"}, "lowest_mixture_of_other_formulas": [{"formula": "NaYTe2", "space_group": "R-3m", "share_of_atoms": 0.75, "formation_energy_eV_per_atom": -1.577, "structure_is_by_analogy": true}, {"formula": "NaBiTe2", "space_group": "R-3m", "share_of_atoms": 0.25, "formation_energy_eV_per_atom": -0.643, "structure_is_from": "the Materials Project"}], "energy_above_that_mixture_meV_per_atom": 4}, "notes_on_the_results": {"notes": ["Through its 6 Te, Na1 shares edges with 6 Na and 6 Y, and corners with 6 Bi. Through its 6 Te, Na2 shares edges with 6 Na, 4 Y and 2 Bi, and corners with 6 Y. Through its 6 Te, Y shares edges with 6 Na, 4 Y and 2 Bi, and corners with 6 Na. Through its 6 Te, Bi shares edges with 6 Na and 6 Y, and corners with 6 Na.", "No moments survive from a start with parallel spins.", "Whether the band gap is direct is left open, since the calculated cell is nearly 4 copies of a smaller one, whose bands it folds together."], "on_the_method": {"known_error": "On compounds with a large volume per atom in our tests, it missed measured formation enthalpies by 0.06 eV per atom and volumes by 1.7% on average. Its competing phases and elements may have used any of our builds. Put on one zero, their energies agreed within 0.13 meV per atom in nine of ten, but about one magnetic run in fifty ended in another state."}}, "run_times": {"relaxation_and_ground_state": ["The learned potential PET-MAD, first guess at the structure, which DFT may not use (16 atoms): 14 s on 4 vCPUs (AMD EPYC).", "r²SCAN+rVV10 single point, 2 runs (16 atoms): 9 s (16 k-points) and 29 s (25 k-points, spin-polarised) on 4 vCPUs (Intel Xeon).", "r²SCAN+rVV10 single point (16 atoms, 108 k-points): 10 s on 16 vCPUs (Intel Xeon).", "r²SCAN+rVV10 relaxation (16 atoms, 25 k-points, 5 steps): 17 s on 16 vCPUs (Intel Xeon).", "r²SCAN+rVV10 single point with band energies, 2 runs (16 atoms, 25 k-points): 9 s (bands at 19 k-points) and 12 s (bands at 35 k-points) on 16 vCPUs (Intel Xeon).", "r²SCAN+rVV10+SOC single point with band energies, 2 runs (16 atoms, 16 k-points): 11 s (bands at 8 k-points) and 14 s (with a search for the band edges over many further k-points) on 16 vCPUs (Intel Xeon).", "Together these used 23 vCPU-minutes."]}}